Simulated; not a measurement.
{"step": "SiH3Cl* → SiH2Cl* + H*", "face": "Ti₅Si₃(0001)", "about": "Part of a network of reactions for the thermal atomic layer deposition of Ti5Si3 on itself. The slab was cut from the crystal at rev-vdW-DF2's lattice (a = 7.444, c = 5.105 Å), and is 7.7 Å thick, with its lowest 53% of atoms held and Si and Ti outermost. In rev-vdW-DF2 it had the lowest surface energy of 13 endings of 3 low-index faces that aren't polar, each in its smallest cell, at chemical potentials midway between those of the film's equilibria with its two neighbouring solids. It's a magnet in rev-vdW-DF2, with up to 0.3 μB on an atom, and the learned potentials that proposed its structures take no spin. In rev-vdW-DF2's tests of this slab with Cl, CO and an adatom, a finer k-mesh than the energies' moved an energy of adsorption by up to 0.005 eV (0.2%), and more held layers by 0.08 eV (3.8%), where the percentages are of those energies' mean size. The moments lie in the slab's held underside, and the calculated crystal has none. They vary by a few μB a cell with the method and the k-mesh, at little cost in energy. r²SCAN+rVV10 would make the clean slab a stronger magnet, and 10 meV an atom lower than without spin, but that state isn't used.", "method": "Plane-wave PAW DFT in our DFT code. rev-vdW-DF2 made the structures and vibrations, from starts that learned potentials proposed, and r²SCAN+rVV10, optB88-vdW and RPBE are single points on those structures. optB88-vdW is close kin to rev-vdW-DF2, so their agreement shows little, and RPBE has no dispersion, so it binds large fragments too weakly. A star marks what is adsorbed. Each fragment is alone in its cell on a clean face, where a film that grows is crowded and rough. Energies are electronic, with no zero-point energy unless they say so. The slab is Ti54Si36, with its lowest 48 atoms held, in a cell of 1.44 nm² by 25 Å, with a dipole correction. Its k-mesh is 2×2 shifted for structures and 3×3 shifted for energies, which are extrapolated from a Gaussian smearing of 0.2 eV. Each energy had a search for lower electronic states. rev-vdW-DF2's also tested for a magnet, and the other methods have spin only where it found one. Wavenumbers are with the slab held still, so by the reduced mass the stretch of a bond to one of its atoms is too low, by up to about half where that atom is much the lighter. Reactants and products are each at their lowest found, and apart, from runs that aren't among those timed here. For a metal complex that any cycle doses, a whole silane, H2, O2, O3 and N2O, that is only among the forms in which it lands from the gas. Free molecules and solids were relaxed in rev-vdW-DF2 too, in cells and meshes of their own, and each method has one cutoff for them and the slab. Atoms count as bonded within 1.22 times the sum of their covalent radii plus 0.1 Å, and hollows of different stacking aren't told apart.", "search": "The learned potential PET-MAD began 18 scans and 40 guesses with the bonds half made, and refined the lowest, which it also tried at 24 other places. Another learned potential climbed from 32 copies of the lowest tops. DFT tried 2 of the lowest paths, and a lower one may exist. Moves between sites and conformers are taken to be faster than the step. One calculator jumped between all these structures, which is the likely cause of any warning on its trajectory's energy.", "known_errors": ["Against 15 barriers of small molecules on Ru, Rh, Ir and NiAl, derived from measurements (three are those of functionals that match molecular beams, one of them RPBE), the mean absolute error was 0.41 eV (46% of the mean size) in rev-vdW-DF2, 0.50 (55%) in r²SCAN+rVV10, 0.35 (39%) in optB88-vdW and 0.16 (18%) in RPBE. On average rev-vdW-DF2 put the 7 from the gas 0.56 eV (77%) too low, the 5 splittings on the surface 0.29 eV (31%) too low and the 3 recombinations 0.28 eV (22%) too high. In rev-vdW-DF2, 29 differences between them of over 0.2 eV (0.87 on average) were 58% off, and 86% had the right sign. So rev-vdW-DF2 missed our pass mark (0.2 eV and 25%, with differences under 50% off and 85% right in sign). RPBE met it. Trends between faces are barely tested. No measured case had a halogen, a precursor or a large ligand, or was on Mo or a silicide.", "A random 162 steps were searched again on PET-MAD alone, about three times as hard and from another seed. In rev-vdW-DF2 its top was over 0.1 eV lower (about 14% of a typical barrier) in 24, and that much higher in 11. Only 10 of the lower ones were converged saddles that lead to the products, and those were at most 0.5 eV lower.", "As a test of the program alone, VASP made r²SCAN+rVV10 single points on the same structures for 1099 steps of smaller fragments without spin. Its barriers differed from our DFT code's by a mean 0.004 eV (0.6% of their mean size), and by at most 0.03."], "outcome": "The top is a saddle that was converged on DFT's forces, with a negative curvature along its mode. DFT relaxations from its two sides gave the structures before and after it. Those could stop at 0.05 eV/Å, so either may be a shelf and no true minimum.", "top_above_the_reactants_eV": {"rev-vdW-DF2": 0.33, "r²SCAN+rVV10": 0.37, "optB88-vdW": 0.35, "RPBE": 0.37, "range": "0.04 eV, 11% of their mean size (0.04 eV without RPBE)"}, "top_above_the_free_molecule_eV": {"rev-vdW-DF2": -2.31, "r²SCAN+rVV10": -2.42, "optB88-vdW": -2.19, "RPBE": -1.34, "range": "1.08 eV, 52% of their mean size (0.23 eV without RPBE)", "signs": "agree"}, "reaction_energy_eV": {"rev-vdW-DF2": -1.08, "r²SCAN+rVV10": -1.15, "optB88-vdW": -1.05, "RPBE": -0.99, "range": "0.16 eV, 15% of their mean size (0.10 eV without RPBE)", "signs": "agree"}, "rates": {"about": "By transition-state theory, at kT/h over the highest in free energy of the top and the two sides, with no tunnelling, diffusion or count of equivalent paths. Where two fragments meet, a constant is per site, and is to be multiplied by both coverages. The adsorbate's atoms vibrate harmonically on a rigid slab, with imaginary modes and those under 50 cm⁻¹ raised to that, which understates the entropy of what is loosely bound.", "°C": [200, 300, 400], "forward": {"rev-vdW-DF2_zero_point_change_to_the_top_eV": -0.07, "rev-vdW-DF2_prefactor_over_the_top_at_300_°C_per_s": "3.8e+12", "log10_rate_constant_per_s": {"rev-vdW-DF2": [9.7, 10.3, 10.6], "r²SCAN+rVV10": [9.3, 9.9, 10.4], "optB88-vdW": [9.5, 10.1, 10.5], "RPBE": [9.3, 10.0, 10.4], "range": [0.4, 0.4, 0.2], "range_without_RPBE": [0.4, 0.4, 0.2]}}, "backward": {"rev-vdW-DF2_zero_point_change_to_the_top_eV": -0.04, "rev-vdW-DF2_prefactor_over_the_top_at_300_°C_per_s": "5.9e+12", "log10_rate_constant_per_s": {"rev-vdW-DF2": [-2.0, 0.7, 2.5], "r²SCAN+rVV10": [-3.0, -0.2, 1.7], "optB88-vdW": [-1.9, 0.7, 2.6], "RPBE": [-1.3, 1.2, 3.0], "range": [1.7, 1.4, 1.3], "range_without_RPBE": [1.1, 0.9, 0.9]}}, "from_the_gas": {"about": "Of an ideal gas that is trapped at every collision, and then either leaves or takes this step, on 15 sites a nm².", "collisions_per_site_and_s_at_10_Pa": [9900.0, 9000.0, 8300.0], "log10_chance_per_collision": {"rev-vdW-DF2": [0.0, 0.0, 0.0], "r²SCAN+rVV10": [0.0, 0.0, 0.0], "optB88-vdW": [0.0, 0.0, 0.0], "RPBE": [0.0, 0.0, 0.0], "range": [0.0, 0.0, 0.0], "range_without_RPBE": [0.0, 0.0, 0.0]}}}, "in_rev-vdW-DF2": {"apart": {"SiH3Cl*": "Si to 3 Ti; H to 1 Ti (×2); Cl to 1 Ti", "H*": "H to 3 Ti", "SiH2Cl*": "Si to 3 Ti; Cl to 1 Ti"}, "along_the_path": {"before": {"eV_against_the_top_on_the_structures_mesh": -0.32, "parting_Si1–H3_Å": 1.66, "bonded": "Si to 3 Ti; H to 1 Ti (×2); Cl to 1 Ti"}, "top": {"eV_against_the_top_on_the_structures_mesh": 0.0, "parting_Si1–H3_Å": 2.16, "bonded": "Si to 3 Ti; H to 1 Si and 1 Ti; H to 1 Ti; Cl to 1 Ti"}, "after": {"eV_against_the_top_on_the_structures_mesh": -0.07, "parting_Si1–H3_Å": 2.22, "bonded": "Si to 3 Ti; H to 1 Si and 2 Ti; H to 1 Ti; Cl to 1 Ti"}}, "at_the_top": {"bonds_to_the_slab_Å": {"Si1–Ti(s)": [2.54, 2.57, 2.88], "H3–Si(s)": [1.77], "H3–Ti(s)": [1.86], "H4–Ti(s)": [1.95], "Cl5–Ti(s)": [2.47]}, "own_bonds_Å": {"Si1–H2": 1.49, "Si1–H4": 1.59, "Si1–Cl5": 2.3}, "bader_charge_e": -1.24, "bader_charges_e": {"Si1": 1.22, "H2": -0.61, "H3": -0.5, "H4": -0.65, "Cl5": -0.7}, "work_function_eV": {"clean": 4.54, "with_it": 4.64}, "d_band_centre_of_the_bonded_atoms_when_clean_eV": 0.95, "moment_of_the_cell_μB": {"clean": 2.07, "with_it": 1.54}, "largest_move_of_a_slab_atom_Å": 0.18, "wavenumbers_cm-1": "72 99 132 209 262 298 380 472 555 613 717 1190 1305 1648 2133", "structure_Å": "Si1 0.00 0.00 1.75; H2 0.65 0.10 3.09; H3 0.37 2.04 1.16; H4 -0.41 -1.53 1.76; Cl5 -1.95 1.02 2.44; Ti(s) -0.32 -1.60 -0.19; Ti(s) -1.97 1.11 -0.03; Ti(s) 1.24 1.11 -0.20; Si(s) -0.25 3.15 -0.07"}}, "doubts": ["Some of these results are doubtful; see the notes after them."], "notes_on_the_results": {"doubts": ["SiH3Cl* has no spin in r²SCAN+rVV10, which would make the slab a stronger magnet. Its energy includes rev-vdW-DF2's change with spin less the clean slab's, of -0.01 eV.", "SiH3Cl* had the program's warning on its electronic state: unconfirmed state.", "H* has no spin in r²SCAN+rVV10, which would make the slab a stronger magnet. Its energy includes rev-vdW-DF2's change with spin less the clean slab's, of -0.03 eV.", "H* had the program's warning on its electronic state: changed order, unconfirmed state.", "SiH2Cl* has no spin in r²SCAN+rVV10, which would make the slab a stronger magnet. Its energy includes rev-vdW-DF2's change with spin less the clean slab's, of -0.01 eV.", "SiH2Cl* had the program's warning on its electronic state: unconfirmed state.", "On a rigid slab the saddle has no imaginary mode, so its lowest one is left out of the rates.", "The top has no spin in r²SCAN+rVV10, which would make the slab a stronger magnet. Its energy includes rev-vdW-DF2's change with spin less the clean slab's, of -0.02 eV.", "The top had the program's warning on its electronic state: unconfirmed state.", "On PET-MAD the molecule broke as it landed in 16 of 40 tries, so it probably also has a faster way to split than this one."]}, "run_times": ["a search for a fragment's poses with the learned potential PET-MAD (95 atoms): 530 s on 16 vCPUs (AMD EPYC).", "a search for a step's saddles with the learned potential PET-MAD (95 atoms): 624 s on 16 vCPUs (AMD EPYC).", "rev-vdW-DF2 search for a saddle and its ends in our DFT code, with the learned potential PET-MAD choosing the steps (95 atoms): 8,776 s on 16 vCPUs (Intel Xeon).", "rev-vdW-DF2 relaxation of a slab in our DFT code (90 atoms): 360 s on 16 vCPUs (AMD EPYC).", "rev-vdW-DF2 single point on a slab in our DFT code, with a search for lower electronic states, 5 runs (90 to 95 atoms): 38 to 9,352 s each on 16 vCPUs (AMD EPYC, Intel Xeon).", "r²SCAN+rVV10 single point on a slab in our DFT code, with a search for lower electronic states, 2 runs (90 to 95 atoms): 247 to 334 s each on 16 vCPUs (AMD EPYC, Intel Xeon).", "optB88-vdW single point on a slab in our DFT code, with a search for lower electronic states, 2 runs (90 to 95 atoms): 889 to 2,309 s each on 16 vCPUs (AMD EPYC, Intel Xeon).", "RPBE single point on a slab in our DFT code, with a search for lower electronic states, 2 runs (90 to 95 atoms): 902 to 1,175 s each on 16 vCPUs (AMD EPYC, Intel Xeon).", "searches for saddles and their ends with a learned potential, and not DFT (95 atoms): 24 s on one shared H100.", "rev-vdW-DF2 force constants of an adsorbate by finite differences in our DFT code (95 atoms): 3,022 s on 16 vCPUs (Intel Xeon)."]}